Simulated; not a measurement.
{"formula": "MoIr2Si3", "space_group": "Pmc2_1", "property": "plasma frequency and Fermi velocity", "method": {"name": "r²SCAN", "program": "The DFT code and BoltzTraP2 26.3.1", "known_error": "In our tests on 28 metals, its plasma frequencies missed the measured ones by 13% in the median and were mostly too high, most of all in the magnets Fe and FeSn, at 1.7 and 2.6 times the measured."}, "notes": ["BoltzTraP2 interpolated the bands from 1341 irreducible k-points. The sums over the Fermi surface are at 300 K, without spin–orbit coupling. The plasma frequency is Drude's, unscreened. All electrons are taken to have one mean free path λ, which isn't calculated. Correlations that make electrons heavier are left out."], "values": {"plasma_frequency_eV": 3.28, "rms_fermi_velocity_1e5_m_per_s": 2.8, "resistivity_times_mean_free_path_1e-16_ohm_m2": 14.9, "lowest_plasma_frequency_eV": 1.87, "highest_plasma_frequency_eV": 4.7, "resistivity_times_mean_free_path_along_best_axis_1e-16_ohm_m2": 8.51, "resistivity_times_mean_free_path_along_worst_axis_1e-16_ohm_m2": 32.1}, "structure": {"cell": {"a": 3.433, "b": 9.272, "c": 5.45}, "sites": [["Mo", "2a", 0, 0.1028, 0], ["Ir", "2a", 0, 0.2159, 0.4951], ["Ir", "2b", 0.5, 0.4757, 0.4967], ["Si", "2a", 0, 0.3787, 0.8286], ["Si", "2b", 0.5, 0.0689, 0.6634], ["Si", "2b", 0.5, 0.284, 0.1797]], "relaxed_in": "r²SCAN", "starting_structure": "a calculated one from the Alexandria database"}, "ground_state": {"method": "r²SCAN", "program": "dft", "energy_above_hull_meV_per_atom": 105, "magnetic_order": "none"}, "notes_on_the_results": {"notes": ["The plasma frequency is 4.70 eV along a, 2.59 along c and 1.87 along b, with a root mean square of 3.28. On their own k-mesh, these sums have 0.76 states per eV and atom at the Fermi level.", "The resistivity times λ is 8.51 × 10⁻¹⁶ Ω m² along a, 19.0 along c and 32.1 along b, with a harmonic mean of 14.9."]}, "run_times": {"this_property": ["r²SCAN single point with band energies, 7 runs (12 atoms, 240 k-points): from 11 s (bands at 210 k-points) to 47 s (bands at 1,341 k-points) on 16 vCPUs, summing to 3.1 min.", "BoltzTraP2, band interpolation and Boltzmann transport, 4 runs (12 atoms, 7 bands): from 4 s (90 irreducible k-points) to 13 s (1,341 irreducible k-points) on 4 vCPUs (AMD EPYC), summing to 25 s.", "Together these used 52 vCPU-minutes."]}}